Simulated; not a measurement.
{"formula": "HfZr2Mn9", "space_group": "P3m1", "property": "electric field gradients and quadrupole couplings", "method": {"name": "r²SCAN", "program": "dft", "known_error": "In our tests on 74 crystals, none a known magnet or with a U, 83 quadrupole couplings lay typically 10% from the measured ones, but small ones can be far off, and in four salts with nearly degenerate d orbitals Fe's Mössbauer splittings were mostly 1.6 to 3 times too large."}, "notes": ["The gradients are for atoms at rest. Vzz is the tensor's principal value of largest size. A coupling is the size of eQVzz/h, for the isotope's tabulated quadrupole moment Q (Stone, IAEA, INDC(NDS)-0833, 2021). A site's number counts its element's sites in the structure's order.", "Spin–orbit coupling is left out, which can move the gradients at and beside Hf. In our tests it moved some heavy elements' by next to nothing, and Bi's in Bi₂Se₃ by over half.", "The remaining notes are on the crystal's structure and ground state.", "A non-collinear magnetic order, of which none was calculated, may be lower.", "r²SCAN can give a metal moments that are too large, or that the real one lacks, and can choose the wrong order.", "r²SCAN's large moments on Mn made several metals' volumes over 5% too large in our tests."], "caution": "Some of these results are doubtful; see the notes after them.", "structure": {"cell": {"a": 5.177, "c": 8.244}, "sites": [["Hf", "1a", 0, 0, 0], ["Zr", "1b", "1/3", "2/3", 0.1463], ["Zr", "1b", "1/3", "2/3", 0.5115], ["Mn", "1a", 0, 0, 0.6379], ["Mn", "1c", "2/3", "1/3", 0.0752], ["Mn", "1c", "2/3", "1/3", 0.5767], ["Mn", "3d", 0.4953, 0.5047, 0.8243], ["Mn", "3d", 0.8378, 0.1622, 0.3246]], "relaxed_in": "r²SCAN", "starting_structure": "a calculated one, made by putting other elements into a structure from the Materials Project or the Crystallography Open Database and relaxing it with the learned potential PET-OMat"}, "values": {"sites": {"Hf": {"Vzz_1e21_V_per_m2": -4.03, "asymmetry": 0.24, "isotope": "177Hf", "quadrupole_coupling_size_MHz": 329, "highest_NQR_line_MHz": 70.0}, "Zr1": {"Vzz_1e21_V_per_m2": -2.01, "asymmetry": 0.09, "isotope": "91Zr", "quadrupole_coupling_size_MHz": 8.54, "highest_NQR_line_MHz": 2.56}, "Zr2": {"Vzz_1e21_V_per_m2": -3.58, "asymmetry": 0.0, "isotope": "91Zr", "quadrupole_coupling_size_MHz": 15.2, "highest_NQR_line_MHz": 4.57}, "Mn1": {"Vzz_1e21_V_per_m2": 0.72, "asymmetry": 0.63, "Vzz_axis": "at 36° to its shortest bond (to Mn)", "isotope": "55Mn", "quadrupole_coupling_size_MHz": 5.77, "highest_NQR_line_MHz": 1.62}, "Mn2": {"Vzz_1e21_V_per_m2": -2.89, "asymmetry": 0.04, "Vzz_axis": "along c", "isotope": "55Mn", "quadrupole_coupling_size_MHz": 23.1, "highest_NQR_line_MHz": 6.92}, "Mn3": {"Vzz_1e21_V_per_m2": -3.79, "asymmetry": 0.28, "Vzz_axis": "at 41° to its shortest bond (to Mn)", "isotope": "55Mn", "quadrupole_coupling_size_MHz": 30.3, "highest_NQR_line_MHz": 8.95}, "Mn4": {"Vzz_1e21_V_per_m2": -2.58, "asymmetry": 0.98, "isotope": "55Mn", "quadrupole_coupling_size_MHz": 20.6, "highest_NQR_line_MHz": 5.47}, "Mn5": {"Vzz_1e21_V_per_m2": 2.37, "asymmetry": 0.32, "isotope": "55Mn", "quadrupole_coupling_size_MHz": 18.9, "highest_NQR_line_MHz": 5.58}}}, "ground_state": {"method": "r²SCAN", "program": "dft", "energy_above_hull_meV_per_atom": 36, "magnetic_order": "antiferromagnetic"}, "notes_on_the_results": {"notes": ["By Löwdin's projections, Mn2's d orbitals hold 5.63 electrons, and dxy + dx²−y² − (dxz + dyz)/2 − dz² is −0.04, with z along the axis of Vzz; Mn3's d orbitals hold 5.66 electrons, and dxy + dx²−y² − (dxz + dyz)/2 − dz² is +0.02, with z along the axis of Vzz; Mn4's d orbitals hold 5.63 electrons, and dxy + dx²−y² − (dxz + dyz)/2 − dz² is −0.08, with z along the axis of Vzz. These counts move charge from anions to cations, so they compare only between sites with like neighbours, and to about 0.03 electron. A positive imbalance makes Vzz more positive, but uneven p orbitals, which aren't counted, often outweigh it.", "At Hf, Zr1 and Zr2, a coarser mesh of k-points may change the gradient by up to a quarter, or by 0.04 × 10²¹ V/m² where it is small.", "The gradients are those of the magnetic state, whose order, uneven filling of the orbitals or slight distortion can give a site a gradient or an asymmetry that the structure's symmetry forbids. Where it makes a site's atoms differ, the largest is given. Vzz runs from ±2.29 to 2.58 at Mn4 and from +1.66 to +2.37 at Mn5. An NQR line leaves out the hyperfine field of that order, which would split it.", "Where the asymmetry is near 1, Vzz's sign and axis say little.", "The remaining notes are on the crystal's structure and ground state.", "In its magnetic order, a distortion strains the crystal by up to 1.1% and shifts atoms by up to 0.07 Å, which is averaged out in the structure that is given."]}, "run_times": {"this_property": ["r²SCAN single point with electric field gradients, 2 runs (24 atoms, spin-polarised): 2.8 min (224 k-points) and 6.2 min (504 k-points) on 16 vCPUs (AMD EPYC).", "r²SCAN single point (24 atoms, 224 k-points, spin-polarised): 3.2 min on 16 vCPUs (AMD EPYC).", "Together these used 3.2 vCPU-hours."]}}